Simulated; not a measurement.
{"title": "Selective deposition: Ru(tmm)(CO)₃ [tricarbonyl(trimethylenemethane)ruthenium] on a layer of the inhibitor SiMe₂(NMe₂)₂ [bis(dimethylamino)dimethylsilane] on methylated amorphous SiO₂ (a model of SiOCH), with 2.8 Si–CH₃ and 1.4 OH per nm²", "layer": {"each_molecule_binds_by": "SiMe₂(NMe₂)₂ + H* → SiC₄H₁₂N* + C₂H₇N", "molecules_in_the_full_cell": 1, "molecules_per_nm2": 0.7, "note": "The layer is taken as given here, whether or not it would form and last at a process's temperature."}, "notation": "A star marks what is bound to the surface, and an inhibitor's group is written as its formula in square brackets.", "series": [{"series": "Selective deposition: Ru(tmm)(CO)₃ [tricarbonyl(trimethylenemethane)ruthenium] on a layer of SiMe₂(NMe₂)₂ [bis(dimethylamino)dimethylsilane] on each surface", "what_changes": "the surface"}, {"series": "Selective deposition: each precursor on a layer of SiMe₂(NMe₂)₂ [bis(dimethylamino)dimethylsilane] on methylated amorphous SiO₂ (a model of SiOCH), with 2.8 Si–CH₃ and 1.4 OH per nm²", "what_changes": "the precursor"}, {"series": "Selective deposition: Ru(tmm)(CO)₃ [tricarbonyl(trimethylenemethane)ruthenium] on a layer of each inhibitor on methylated amorphous SiO₂ (a model of SiOCH), with 2.8 Si–CH₃ and 1.4 OH per nm²", "what_changes": "the inhibitor"}], "method": {"slab": "The slab was cut from a glass that the learned potential PET-MAD-S 1.6 quenched from the melt, and that r²SCAN+rVV10 relaxed to zero stress. Its lower part is held, and the cut bonds there are capped with H or OH. That potential chose which silanols to condense, and CH₃ then took the place of four of the six OH that were left. One OH lies in the open, and the other is sheltered, on a Si that also bears a CH₃. r²SCAN+rVV10 relaxed that, and found none of a learned potential's annealed forms lower. Learned potentials proposed the layer's packing. For this record DFT relaxed all but the 34 held atoms of the slab's 126 (Si₃₀C₈H₃₁NO₅₆), in a periodic cell of 12.05 by 12.04 Å at 91° (1.45 nm²) that is 27.5 Å high.", "dft": "Plane-wave PAW DFT, with a cutoff of 540 eV (around which the plane waves fade out), the Γ point alone, Gaussian smearing of 0.01 eV and a dipole correction. Each gas is one molecule in a box, at the same cutoff. Structures were converged on r²SCAN+rVV10's own forces, to 0.05 eV/Å, or at worst 0.1, unless a doubt says otherwise, by our optimiser, in which a learned potential only chooses the next point. Each energy is then a single point with a search for lower electronic states, magnetic ones included. The values in HSE06-D3(BJ), optB88-vdW, rev-vdW-DF2 and ωB97M-V are such single points on r²SCAN+rVV10's structures, and not those methods' own minima or saddles.", "search": "The structures were proposed by the potential PET-MAD (PET-MAD-S 1.6, learned from r²SCAN without spin), with D3(BJ) added. For binding, the whole precursor was dropped on the layer from up to 32 starts, and the lowest were briefly annealed with the layer. A reaction's own start counts as bound too, unless the potential's way in to it has a hump that would hinder it. A lower start behind such a hump is noted, or listed as a reaction if it binds by over 1.8 eV. Each search's energies count from the lowest, in DFT, of a few forms of the layer alone, among them any lower one that it had itself made. These reactions were searched, unless a note says otherwise: the sort that is fastest on the clean face and up to two others, at the roomiest places that the layer leaves, and the likeliest of a few sorts of attack on the inhibitor. For each, the precursor was lowered into the layer from up to 32 starts, held with its bonds half made, and annealed. The lowest structures were climbed to saddles, or scanned along those bonds. Where the top was low, the precursor was also drawn back out by stages, to look for a higher point on its way in. DFT then converged the best path's top and its products, but didn't follow the path between them. A saddle has a negative curvature in DFT along the reacting bonds, and may have soft unstable motions besides. Where none was reached, the top is a structure that springs held, without the springs' energy, which can lie above or below the true saddle. Where the way in has a top too, the values are for the one whose free energy at 500 K is estimated to be higher, and each rate takes whichever is higher by its own method and temperature. A second learned potential also annealed some of the best structures, and its structure is used where DFT found that clearly lower. A lower pose or path, or another reaction altogether, may exist.", "states": "All of these are r²SCAN+rVV10's, unless a key names another method. An atom's number is its place in the cell, and a bonded neighbour is any atom within about 1.3 times the sum of the covalent radii, which at a saddle can be a mere contact. Energies count from the surface before the step, with any arriving gas far away. A slab's gap and edges are those of the whole thin slab at its k-points, surface states and underside included, so they aren't the material's own. The dipole is the whole cell's, and is positive where its positive end is on top. The room above a site is the mean distance to the inhibitors' nearest heavy atom from points 1.5, 3 and 4.5 Å above it, each counted up to 6 Å. Positions are those of the precursor and the atoms that hold it, with the vacuum along +z.", "rates": "Rates are by transition-state theory, from each named method's energies on r²SCAN+rVV10's structures, with a value for each temperature. The spread is the range of the methods' logarithms. rev-vdW-DF2 and optB88-vdW are close kin, so their agreement shows little. Gases are ideal, with their translation, rigid rotation, symmetry number and spin. Estimated vibrations come from a rule of ours, which turns a gas's rigid motions into soft vibrations and is fitted to calculated ones, so their prefactors are only typical ones. On 919 calculated states, most of them outside that fit, it misses the free energy's thermal part by 12% on average (about 13-fold in a rate at 280 °C), and by far more with bulky ligands, so it's shifted to match a like calculated state where there is one. For a bulky precursor that is bonded or reacting on an insulator's layer, that shift instead comes from fits of ours to how tightly its structure is held, made on about 4,000 calculated states. With each face left out in turn, they miss those states' thermal part by 5% on average (about threefold in a rate at 250 °C). They're less sure in the most crowded states, and at a top that is no saddle. Every site is taken to cover 0.2 nm², to match the calculated one, to ignore its neighbours and to trap each molecule that strikes it while it's empty. Desorption follows from that by detailed balance. “At once” marks a constant over kT/h, about 10¹³ s⁻¹, where this theory fails and no spread is given. A reaction's rate is how fast an unreacted site is converted for good, if that were its only reaction. A product can fall back until its by-product leaves, or until a further step uses it up, which is assumed to take a second. Only the time that a site spends unreacted is counted, so a rate can exceed that step's. The rate includes the wait for a molecule, so it can't exceed the collisions, and methods that all reach that limit may still differ on the barrier. Tunnelling, other conformers and a weakly bound molecule's free gliding are left out, so the spread isn't the whole error. These are single steps on an ideal face, and not rates of growth."}, "known_errors": ["This method's transition states missed our check against measurements: r²SCAN+rVV10 put 18 of 19, mostly of small molecules on silicon and metals, lower against the gas than experiments do, and was off by 0.38 eV on average (76% of their mean size, or 3.7 decades in a rate at 250 °C), and rev-vdW-DF2 by 0.30 eV (59%). A second check judged r²SCAN+rVV10's mean errors by pass marks that we fixed beforehand. Its measurements are mostly of small molecules, and its desorptions mostly of weakly bound ones, near 200 K. The 55 free-energy barriers to desorption from metals were 22% off, mostly too high, which passes, but is no better than guessing one value for all (rev-vdW-DF2 was 30% off, mostly too low, and misses). Without Au and Ag r²SCAN+rVV10's error is 32%, which would miss. The 31 on bare oxides and graphite were 18% off, which passes (rev-vdW-DF2 was 29% off, and misses). The 20 prefactors of desorption were 1.5 decades off, mostly too high, which only just passes, but is no better than guessing one value for all. The 16 free-energy barriers to a first reaction on metals were 26% off, mostly too low, which misses (rev-vdW-DF2 was 26% off, mostly too low, and misses). The 14 free-energy barriers to a layer's decomposition on metals were 51% off, mostly too high, which misses, and is no better than guessing one value for all (rev-vdW-DF2 was 50% off, and misses). The worst was four times too high, in a perfect layer that left its fragments no free site, and 3 more layers gave no value. The 10 chances that a precursor reacts at a collision were 4.2 decades off, too high in 8, which misses, and is no better than guessing one value for all (rev-vdW-DF2 was 4.0 decades off, too high in 8, and misses). About half of those references are our estimates from the dose that saturates a face, whereas the calculation is for its best site. The 12 chances that H₂ or CH₄ reacts at a collision with a metal were 1.6 decades off, too high in 12, which passes (rev-vdW-DF2 was 1.0 decades off, too high in 10, and passes). The 43 full layers' densities were 27% off, which misses. On metals the outcome was right for 42 of 43 molecules that react on heating, and 18 of 27 that leave whole, which misses. Another 5 of its slowest cases hadn't ended. No rate was checked for a precursor of Mo, Ru or Hf, on a native oxide, or for any precursor on a layer.", "The layer is one packing in a small periodic cell, on an ideal slab, and a missing molecule repeats in every cell. A real layer has a range of gaps, and boundaries and dirt, and can spread aside to make room. A co-reactant can also change it, as by hydrolysing a silane's remaining ligands. So these numbers don't say whether a real film grows. No barrier in a layer has been checked against a measurement.", "Forty cases on layers were searched again, from another seed and with twice the effort. In r²SCAN+rVV10, 76 bound states moved by 0.06 eV on average (5% of the binding), and three were lower by 0.2 to 0.9 eV. 126 reactions' tops moved by 0.15 eV (13% of their mean distance from the gas's level): 12 were lower by 0.2 to 1.3 eV, and 14 higher by 0.2 to 1.0. So the fastest rate at 250 °C moved over a hundredfold on 17 of 75 faces. Both searches share their potentials and their rules for sites, and can miss the same path.", "Outside the rates, energies are electronic ones, extrapolated to no smearing, with no zero-point, thermal or entropy terms and no spin–orbit coupling. They hold for this slab and coverage, and the slab's size wasn't varied for this case.", "These are calculated steps on ideal slabs, and no forecast of whether or where a film grows, even where the methods agree. A rule that we built on such steps called 22 of 50 published cases of selective deposition rightly (44%), where always saying “no selectivity” gets 25.", "The SiOCH slab may not be in its lowest form. "], "doubts": ["This is one patch of 1.5 nm² of one glass, whose sites differ from each other and from other patches'. It has strained small rings, and hollows about 5 Å deep. Its methyls are all on top, where a real low-k film also has them inside, and often pores."], "on_the_full_layer": {"the_layer_alone": {"room_above_the_roomiest_site_Å": 6.0, "gap_eV": {"r²SCAN+rVV10": 3.83, "HSE06-D3(BJ)": 4.71}, "band_edges_from_the_vacuum_eV": {"r²SCAN+rVV10": {"highest_filled": -5.03, "lowest_empty": -1.2}, "HSE06-D3(BJ)": {"highest_filled": -5.71, "lowest_empty": -1.0}}, "dipole_e_Å": 0.03}, "binding": {"value": {"quantity": "adsorption energy of the whole precursor, which is negative where it binds", "eV": {"r²SCAN+rVV10": -0.59, "HSE06-D3(BJ)": -0.67, "optB88-vdW": -0.8, "rev-vdW-DF2": -0.53, "ωB97M-V": -0.62}, "agreement": "The slab's 5 methods with dispersion agree on the sign, and span 0.27 eV, or 46% of r²SCAN+rVV10's value."}, "held_by": "no bond or hydrogen bond, going by distances", "shortest_distances_Å": {"its H to the face's Si": 2.91}, "height_of_its_Ru_above_the_undisturbed_layer's_highest_heavy_atom_Å": -0.1, "bader_charge_of_the_bound_molecule_e": -0.01}, "reactions": [{"sort": "addition of the face's O–H to its tmm ligand and its Ru", "equation": "O–H* + Ru(tmm)(CO)₃ → O–Ru(CO)₃(tmm·H)*"}, {"sort": "loss of its CO to the gas", "equation": "Ru(tmm)(CO)₃ → Ru(tmm)(CO)₂* + CO"}, {"sort": "an attack at a lone pair of the inhibitor's N", "equation": "[C₄H₁₂NSi]* + Ru(tmm)(CO)₃ → [C₄H₁₂NSi]Ru(tmm)(CO)₂* + CO", "outcome": "DFT converged a saddle. On the way in between the inhibitors, the potential found no hump that lay above both its own top of the reaction and a level 1.1 eV under the gas.", "doubts": ["Some of these results are doubtful; see the notes after them."], "values": [{"quantity": "energy of the saddle, from the layer and the gas apart", "eV": {"r²SCAN+rVV10": 1.36, "HSE06-D3(BJ)": 1.42, "optB88-vdW": 1.18, "rev-vdW-DF2": 1.43, "ωB97M-V": 1.23}, "agreement": "The slab's 5 methods with dispersion agree on the sign, and span 0.25 eV, or 18% of r²SCAN+rVV10's value."}, {"quantity": "barrier, from the bound precursor to the saddle", "eV": {"r²SCAN+rVV10": 1.96, "HSE06-D3(BJ)": 2.09, "optB88-vdW": 1.98, "rev-vdW-DF2": 1.96, "ωB97M-V": 1.85}, "agreement": "The slab's 5 methods with dispersion span 0.24 eV, or 12% of r²SCAN+rVV10's value."}, {"quantity": "reaction energy with all the products on the surface, from the layer and the gas apart", "eV": {"r²SCAN+rVV10": 0.59, "HSE06-D3(BJ)": 0.55, "optB88-vdW": 0.41, "rev-vdW-DF2": 0.66, "ωB97M-V": 0.25}, "agreement": "The slab's 5 methods with dispersion agree on the sign, and span 0.41 eV, or 69% of r²SCAN+rVV10's value."}, {"quantity": "reaction energy with its last product in the gas, from the layer and the gas apart", "eV": {"r²SCAN+rVV10": 0.77, "HSE06-D3(BJ)": 0.76, "optB88-vdW": 0.66, "rev-vdW-DF2": 0.83, "ωB97M-V": 0.44}, "agreement": "The slab's 5 methods with dispersion agree on the sign, and span 0.39 eV, or 51% of r²SCAN+rVV10's value."}], "states": [{"state": "the reaction's top", "energy_eV": 1.36, "lengths_Å": {"Ru127–N119": 2.89, "Ru127–C138": 2.7}, "height_of_its_Ru_above_the_undisturbed_layer's_highest_heavy_atom_Å": 1.0, "bonded_neighbours_Å": {"N119": "C120 1.46, C118 1.47, Si109 1.76", "C138": "O139 1.14"}, "bader_charges_e": {"N119": -1.47, "Ru127": 0.87, "C138": 1.12}, "gap_eV": {"r²SCAN+rVV10": 2.83, "HSE06-D3(BJ)": 3.72}, "dipole_e_Å": -0.46}, {"state": "the products on the surface", "energy_eV": 0.59, "lengths_Å": {"Ru127–N119": 2.29, "Ru127–C138": 5.81}, "height_of_its_Ru_above_the_undisturbed_layer's_highest_heavy_atom_Å": 0.8, "bonded_neighbours_Å": {"N119": "C120 1.48, C118 1.48, Si109 1.79, Ru127 2.29", "C138": "O139 1.13"}, "bader_charges_e": {"N119": -1.43, "Ru127": 0.89, "C138": 1.21}, "gap_eV": {"r²SCAN+rVV10": 3.7, "HSE06-D3(BJ)": 4.58}, "dipole_e_Å": -0.7}, {"state": "the surface without what leaves", "energy_eV": 0.77, "lengths_Å": {"Ru127–N119": 2.28}, "height_of_its_Ru_above_the_undisturbed_layer's_highest_heavy_atom_Å": 0.8, "bonded_neighbours_Å": {"N119": "C120 1.48, C118 1.48, Si109 1.79, Ru127 2.28"}, "bader_charges_e": {"N119": -1.43, "Ru127": 0.89}, "gap_eV": {"r²SCAN+rVV10": 3.81, "HSE06-D3(BJ)": 4.55}, "dipole_e_Å": -0.71}], "notes_on_the_results": {"doubts": ["Its saddle wasn't followed down to the reactants and the products."]}}], "rates": {"celsius": [150, 250, 350], "gas_pressure_Pa": 10, "log10_collisions_with_a_site_per_second": [4.2, 4.2, 4.1], "the_whole_molecule": {"vibrations": "estimated", "entropy_of_adsorption_J_per_mol_K_at_250_C_and_1_bar": -184, "desorption": {"log10_prefactor_per_second_at_250_C": 17.6, "arrhenius_activation_energy_eV_at_250_C": {"r²SCAN+rVV10": 0.48, "optB88-vdW": 0.69, "HSE06-D3(BJ)": 0.56, "ωB97M-V": 0.51}, "log10_rate_constant_per_second": {"r²SCAN+rVV10": [11.8, 13.0, "at once"], "rev-vdW-DF2": [12.5, "at once", "at once"], "optB88-vdW": [9.3, 10.9, 12.0], "HSE06-D3(BJ)": [10.9, 12.2, 13.0], "ωB97M-V": [11.4, 12.6, "at once"], "spread": [3.2, null, null]}}, "log10_share_of_sites_taken_if_it_did_not_react": {"r²SCAN+rVV10": [-7.6, -8.8, -9.5], "rev-vdW-DF2": [-8.3, -9.3, -10.0], "optB88-vdW": [-5.1, -6.8, -7.8], "HSE06-D3(BJ)": [-6.7, -8.0, -8.9], "ωB97M-V": [-7.2, -8.5, -9.3], "spread": [3.2, 2.5, 2.2]}}, "reactions": [{"equation": "O–H* + Ru(tmm)(CO)₃ → O–Ru(CO)₃(tmm·H)*"}, {"equation": "Ru(tmm)(CO)₃ → Ru(tmm)(CO)₂* + CO"}, {"equation": "[C₄H₁₂NSi]* + Ru(tmm)(CO)₃ → [C₄H₁₂NSi]Ru(tmm)(CO)₂* + CO, where the inhibitor's group is in square brackets", "vibrations": "estimated", "over_its_transition_state_from_the_bound_molecule": {"log10_prefactor_per_second_at_250_C": 13.1, "arrhenius_activation_energy_eV_at_250_C": {"r²SCAN+rVV10": 1.93, "rev-vdW-DF2": 1.94, "optB88-vdW": 1.95, "HSE06-D3(BJ)": 2.06, "ωB97M-V": 1.83}, "log10_rate_constant_per_second": {"r²SCAN+rVV10": [-9.9, -5.5, -2.5], "rev-vdW-DF2": [-10.0, -5.6, -2.6], "optB88-vdW": [-10.2, -5.7, -2.7], "HSE06-D3(BJ)": [-11.5, -6.8, -3.6], "ωB97M-V": [-8.7, -4.5, -1.7], "spread": [2.8, 2.3, 1.9]}}, "log10_reverse_rate_constant_per_second": {"r²SCAN+rVV10": [3.2, 4.9, 6.1], "rev-vdW-DF2": [3.4, 5.1, 6.2], "optB88-vdW": [3.3, 5.0, 6.2], "HSE06-D3(BJ)": [2.2, 4.1, 5.4], "ωB97M-V": [0.7, 2.9, 4.4], "spread": [2.7, 2.2, 1.8]}, "desorption_of_its_by_product": "at once", "log10_chance_that_a_colliding_molecule_reacts_before_it_leaves": {"r²SCAN+rVV10": [-21.7, -18.5, -16.2], "rev-vdW-DF2": [-22.5, -19.1, -16.7], "optB88-vdW": [-19.5, -16.7, -14.7], "HSE06-D3(BJ)": [-22.4, -19.0, -16.6], "ωB97M-V": [-20.1, -17.2, -15.1], "spread": [3.0, 2.4, 2.0]}, "log10_rate_per_site_per_second_if_it_were_the_only_reaction": {"r²SCAN+rVV10": [-17.5, -14.3, -12.1], "rev-vdW-DF2": [-18.3, -14.9, -12.6], "optB88-vdW": [-15.3, -12.5, -10.5], "HSE06-D3(BJ)": [-18.1, -14.8, -12.5], "ωB97M-V": [-15.9, -13.0, -11.0], "spread": [3.0, 2.4, 2.1]}}]}}, "run_times": ["annealing of the layer with the learned potential PET-MAD and D3(BJ) (126 atoms): 526 s on 16 vCPUs (AMD EPYC).", "search for the precursor's poses on the layer with the learned potential PET-MAD and D3(BJ) (143 atoms): 720 s on 16 vCPUs (Intel Xeon).", "search for the precursor's reaction in the layer with the learned potential PET-MAD and D3(BJ), 3 runs (143 atoms): 3,537 to 5,484 s each on 16 vCPUs (AMD EPYC, Intel Xeon).", "r²SCAN+rVV10 relaxation of a molecule in the DFT code, with the learned potential PET-MAD choosing the steps, 2 runs (2 to 17 atoms): 14 to 42 s each on 8 vCPUs (AMD EPYC).", "r²SCAN+rVV10 single point of a molecule in the DFT code, with a search for lower electronic states, 2 runs (2 to 17 atoms): 18 to 45 s each on 8 vCPUs (AMD EPYC).", "r²SCAN+rVV10 relaxation, with the learned potential PET-MAD choosing the steps, 13 runs (126 to 143 atoms): 32 to 160 s each on 16 vCPUs (AMD EPYC, Intel Xeon).", "anneals by molecular dynamics, and relaxations with a learned potential, and not DFT, 5 runs (143 atoms): 82 to 151 s each on one shared H100.", "r²SCAN+rVV10 single point, with a search for lower electronic states, 11 runs (126 to 143 atoms): 73 to 355 s each on 16 vCPUs (AMD EPYC, Intel Xeon).", "r²SCAN+rVV10 search for a saddle in the DFT code, with the learned potential PET-MAD choosing the steps, 5 runs (143 atoms): 105 to 576 s each on 16 vCPUs (AMD EPYC, Intel Xeon).", "r²SCAN+rVV10 held relaxation, with the learned potential PET-MAD choosing the steps (143 atoms): 128 s on 16 vCPUs (Intel Xeon).", "rev-vdW-DF2 single point, with a search for lower electronic states, 3 runs (126 to 143 atoms): 60 to 164 s each on 16 vCPUs (AMD EPYC, Intel Xeon).", "optB88-vdW single point, with a search for lower electronic states, 3 runs (126 to 143 atoms): 43 to 196 s each on 16 vCPUs (AMD EPYC, Intel Xeon).", "HSE06-D3(BJ) single point, with a search for lower electronic states (126 atoms): 17 s on one H200.", "ωB97M-V single point, with a search for lower electronic states (126 atoms): 25 s on one H200.", "rev-vdW-DF2 single point of a molecule in the DFT code, with a search for lower electronic states, 2 runs (2 to 17 atoms): 12 to 36 s each on 8 vCPUs (AMD EPYC).", "optB88-vdW single point of a molecule in the DFT code, with a search for lower electronic states, 2 runs (2 to 17 atoms): 10 to 38 s each on 8 vCPUs (AMD EPYC).", "HSE06-D3(BJ) single point of a molecule in the DFT code, with a search for lower electronic states (17 atoms): 16 s on one H200.", "ωB97M-V single point of a molecule in the DFT code, with a search for lower electronic states (17 atoms): 24 s on one H200.", "HSE06-D3(BJ) single point of a molecule in the DFT code, with a search for lower electronic states (2 atoms): 11 s on 8 vCPUs (AMD EPYC).", "ωB97M-V single point of a molecule in the DFT code, with a search for lower electronic states (2 atoms): 28 s on 8 vCPUs (AMD EPYC).", "rev-vdW-DF2 single points on 8 structures in the DFT code, with a search for lower electronic states (143 atoms): 508 s on 16 vCPUs (Intel Xeon).", "optB88-vdW single points on 8 structures in the DFT code, with a search for lower electronic states (143 atoms): 348 s on 16 vCPUs (AMD EPYC).", "HSE06-D3(BJ) single points on 8 structures in the DFT code, with a search for lower electronic states (143 atoms): 5,422 s on 16 vCPUs (Intel Xeon).", "ωB97M-V single points on 8 structures in the DFT code, with a search for lower electronic states (143 atoms): 16,759 s on 16 vCPUs (Intel Xeon).", "HSE06-D3(BJ) single point, with a search for lower electronic states, 2 runs (143 atoms): 254 to 326 s each on 16 vCPUs (Intel Xeon).", "ωB97M-V single point, with a search for lower electronic states, 2 runs (143 atoms): 1,747 to 1,962 s each on 16 vCPUs (Intel Xeon)."]}